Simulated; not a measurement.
{"formula": "Sr(OH)2", "space_group": "Pnma", "property": "point defect", "of": {"defect": "Y on Sr's site"}, "method": {"name": "r²SCAN supercell at one k-point, searched from several starting structures in PBEsol, corrected for its size, and set against HSE06's band edges", "program": "VASP 6.6.1, with our DFT code for the band edges and the permittivity, and pydefect 0.10.1 for the correction"}, "notes": ["Charges from +1 to −1 were calculated, in a supercell of 80 atoms whose images lie 9.9 Å apart. There, at one mean-value k-point, away from Γ, VASP relaxed eleven defect structures with PBEsol, and then, with r²SCAN, the best at each charge that the defect held. A relaxation stops, often at its first step in the second functional, once it is predicted to gain under 4 meV more in the first or 8 meV in the second, and that gain is counted. One that runs out of steps may have up to 50 meV left. The size correction (after Kumagai and Oba) uses a static permittivity of 8.8 to 9.6 by axis.", "The remaining notes are on the crystal's structure and ground state.", "The gap in r²SCAN is typically 20 to 30% too narrow, by our tests."], "caution": "Some of these results are doubtful; see the notes after them.", "structure": {"cell": {"a": 9.833, "b": 3.915, "c": 6.041}, "sites": [["Sr", "4c", 0.1602, 0.25, 0.102], ["O", "4c", 0.3737, 0.25, 0.8706], ["O", "4c", 0.3939, 0.25, 0.3473], ["H", "4c", 0.4093, 0.25, 0.1885], ["H", "4c", 0.4717, 0.25, 0.8718]], "relaxed_in": "r²SCAN", "starting_structure": "a calculated one from the Materials Project"}, "values": {"host_band_gap_eV": 5.92, "stable_charges": [1, 0, -1], "transition_levels": [{"charges": "+1/0", "above_valence_band_eV": 5.66, "below_conduction_band_eV": 0.26}, {"charges": "0/-1", "above_valence_band_eV": 5.74, "below_conduction_band_eV": 0.18}], "formation_energy_with_fermi_level_at_valence_band_top_eV": {"+1": -2.79, "0": 2.87, "-1": 8.61}, "formation_energy_with_fermi_level_in_mid_gap_eV": 0.17, "growth_for_these_energies": {"favours_the_defect": "most", "chemical_potentials_from_elements_at_0_K_eV": {"Y": -7.11, "Sr": -4.8}, "in_equilibrium_with": ["H₂ gas at 1000 K and 1 bar", "solid YO(OH) from the Materials Project"]}, "unpaired_electrons": {"+1": 0, "0": 1, "-1": 0}, "capture_of_a_carrier": {"charge_before": 0, "captures": "hole", "zero_phonon_line_eV": 5.66, "relaxation_energy_eV": 1.57, "mean_phonon_energy_meV": 111, "huang_rhys_factor": null, "classical_barrier_to_nonradiative_capture_eV": 2.66, "emission_peak_if_radiative_eV": 4.09, "emission_width_at_300_K_eV": 1.0}}, "ground_state": {"method": "r²SCAN", "program": "our DFT code", "energy_above_hull_meV_per_atom": 0, "magnetic_order": "none"}, "notes_on_the_results": {"notes": ["Aligned by the mean electrostatic potential, HSE06's valence-band top lies 0.83 eV below r²SCAN's, and its conduction-band bottom 0.34 eV above r²SCAN's, whose gap is 4.75 eV with the supercell's settings. Unless it is said below, a deep level stays put while those edges move, so its depth changes by that edge's shift.", "At a charge of +1, it has 7 O at 2.31 to 2.42 Å and 4 H at 2.48 to 2.73 Å, where Sr had 4 H at 2.50 to 2.86 Å and 7 O at 2.52 to 2.73 Å. At a charge of 0, with one unpaired electron and 69% of the atoms' spin on six O, it has 7 O at 2.27 to 2.43 Å and 4 H at 2.69 to 2.78 Å, where Sr had 4 H at 2.50 to 2.86 Å and 7 O at 2.52 to 2.73 Å. At a charge of −1, it has 7 O at 2.22 to 2.44 Å and 4 H at 2.67 to 2.79 Å, where Sr had 4 H at 2.50 to 2.86 Å and 7 O at 2.52 to 2.73 Å, and 5 H atoms have moved 0.6 to 0.7 Å off their sites.", "At a charge of 0 the defect can capture a hole from the valence-band top, which frees 5.66 eV. The atoms then move, by 3.6 amu^½ Å in mass-weighted distance, and give 1.57 eV to phonons, so the emission peaks at 4.09 eV. Of that relaxation, 0.42 eV is the correction for the cell's size, mostly for the ions' polarisation beyond it. The motion and its forces are only those within the cell. By the forces that set off that motion, the phonons' mean energy is 111 meV, and so the Huang–Rhys factor is 14. That makes the band 0.98 eV wide at half its height in the cold, and 1.00 eV at 300 K. The two states' parabolas cross 2.7 eV up, which is the classical barrier to capture without light. Any error in HSE06's gap passes into these energies. Stiff modes rule the phonons' mean energy, and far softer ones the atoms' motion, so that Huang–Rhys factor can't be trusted. The hole is taken from its band's edge, though by this method it first traps itself in this crystal, by 1.03 eV, which would lower the zero-phonon line by as much. In our tests in GaN, this method's emission peaks were 0.15 to 0.9 eV too low.", "H₂ and O₂ are taken as no richer than at 1000 K and 1 bar, and all else is at 0 K. With the Fermi level less than 2.79 eV above the valence-band top its energy is below zero, so it would form until it had pushed the Fermi level back.", "The level (0/−1) lies inside r²SCAN's own conduction band, and would leave the gap if it moved with that edge to HSE06's. The charge 0 is stable by only 0.04 eV, which is within this method's error, so it may not be stable at all. Only the nearest neighbours are listed, so longer bonds may be left out. Where Y has a partly filled d shell, its levels are less sure, since r²SCAN misplaces such a shell. HSE06 often makes so wide a gap too narrow, by a few tenths of an eV or, in the widest, by over 2 eV, so levels may lie further from one edge or both than is given, and one just inside the true gap may be missed. The edges' error also passes into the formation energies of charged states, and of those with a shallow or localised carrier.", "The remaining notes are on the crystal's structure and ground state.", "An estimate puts this formula's other structure higher. It rests on a stored DFT result in ABINIT's r²SCAN, shifted by a fit to the scale of our DFT code's r²SCAN. Only the shift depends on a structure that a learned potential relaxed."], "on_the_method": {"known_error": "Twenty donors' levels were 0.15 eV from measured ones on average, but the seven deeper than 0.1 eV were 0.4 off and the worst 1.4; formation energies were 0.5 eV off for Schottky and Frenkel pairs, nearly all in halides, and a like calculation of neutral oxygen vacancies was 0.8 eV off."}}, "run_times": {"this_property": ["Our DFT code, r²SCAN single point (20 atoms, 40 k-points): 6 s on 4 vCPUs (Intel Xeon).", "Our DFT code, HSE06 single point with band energies (20 atoms, 30 k-points, bands at 2 k-points): 36 s on 16 vCPUs (AMD EPYC).", "Our DFT code, r²SCAN single point with band energies (20 atoms, 96 k-points, bands at 4 k-points): 15 s on 4 vCPUs (Intel Xeon).", "Our DFT code, r²SCAN DFPT Γ-point phonons, permittivity and Born charges with their ground state (20 atoms, 40 k-points, further k-points of its own for the field's response): 32 s on 16 vCPUs (AMD EPYC).", "pydefect, finite-size charge corrections, 13 runs: 2 to 3 s each on 4 vCPUs (AMD EPYC), summing to 35 s.", "Its runs, timed or not, include those on the perfect crystal, and any on an element, but not those behind its hull of competing phases."]}}